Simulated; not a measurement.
{"subject": "A step of wet etching: the Si–H bond of Si(SiH₃)(PH₂)(OH)–H, attacked in water by HO₂⁻, as an oxidant, with 3 further water molecules", "context": "The cluster is a free molecule that stands for one site of silicon with phosphorus, with no lattice to hold it. The etchant is met in the SC-1 clean. Clusters and etchants are crossed systematically, so this needn't be a workable etch, and one step's rate isn't a film's etch rate.", "cluster_smiles": "O[Si:1]([SiH3])(P)[H:2]", "etchant_smiles": "[O-:3][OH:4]", "numbered_atoms": "1 is the centre, 2 leaves it, and 3 or an atom like it attacks, and parts from 4. Protons on N, O, S and halogens are free to move, so the names are of the starting forms.", "total_charge": -1, "method": {"search": "A learned potential (OrbMol-v2), with a correction for the solvent that we fitted to DFT, searched at random for the complexes, intermediates and saddles, with protons passing directly or by way of the other molecules. It kept only paths on which the named etchant breaks the named bond, though a water may bind the centre too, and which leave the cluster's other bonds whole. So an attack by another of the molecules, on another bond or on a capping group may be faster. Most of that search ran on a quicker network that we taught to copy the potential, which then refined the lowest. All structures are closed shells, so no path by way of radicals, or of the solid's own electrons and holes, was searched.", "structures_and_vibrations": "B3LYP-D4 in PySCF, in a C-PCM continuum of water with SMD's radii (but at least 2 Å for metals), then converged the lowest candidates, followed each saddle downhill to both its ends by relaxations in short steps, and gave the vibrations, by differences of its forces. Its basis is def2-SVP on H to F, and def2-TZVP on heavier atoms without the main groups' f functions, with diffuse functions on N, chalcogens and halogens. Every structure, vibration and energy here is from DFT or beyond. ", "energies": "Final energies are single points by PySCF, in the def2-TZVPD basis with density fitting, in SMD's continuum of water at 25 °C, with SMD18's radii for Br and I and at least 2 Å for each metal. Elements past Kr have def2's scalar-relativistic core potentials, and there is no other relativity, no spin–orbit coupling and no counterpoise correction. The second continuum is C-PCM, with 1.2 times the van der Waals radii (1.32 Å for H, and at least 2.4 Å for metals) and no surface tensions. The values in a vacuum are on the same structures. There most ions with two or more negative charges don't bind their last electrons, which only the basis holds in. CCSD(T) is a composite estimate of its basis limit in a vacuum, with ωB97M-V's solvation energy added: Hartree–Fock in quadruple zeta, MP2's correlation extrapolated from triple and quadruple zeta (both by PySCF), and Psi4's DLPNO-CCSD(T) less its local MP2 in triple zeta, with its normal cut-offs, but for a tight one on pairs and looser ones on triples. The bases are jun-cc-pV(n+d)Z for H, B to F and Al to Cl, cc-pwCVnZ for the d block, and aug-cc-pwCVnZ less its highest diffuse shell for the heavier p block, with core potentials from Cu on. The d block's outer cores and the heavier p block's d shells are correlated, and other cores are frozen. On 14 small reactions of ours, the local approximation was 0.014 eV (0.6% of their mean size) from canonical CCSD(T) on average, and at most 0.04 eV (3%), and bound every complex a little too weakly.", "charges_and_bond_orders": "Charges, Wiberg's bond orders (both in intrinsic atomic orbitals) and frontier levels are ωB97M-V's in SMD. Atoms are numbered by their lines in that point's own structure, and angles are in degrees.", "free_energies": "A free energy adds to each method's energy the zero-point and thermal terms of a rigid rotor and harmonic oscillator, with Grimme's free-rotor entropy for soft modes, at 1 mol/L. Each state is the lowest arrangement that was found for it, with no symmetry number or entropy of conformers, so values are for one bond. Changes of conformer and of hydrogen bonds, the moves of protons away from an intermediate's centre or within the reactants' and products' complexes, and a metal's uptake of water are all taken to be fast.", "barriers_and_rates": "The barrier is the largest rise in free energy along the path, from the separate reactants, their complex, or any intermediate that is reached before that rise's top. B3LYP-D4, with estimated thermal terms, judges which minima off the path are so reached. But where such a minimum seemed deep enough to raise the barrier, and its way in lay within about 30 kJ/mol of that top, ωB97M-V at 25 °C settles it for all methods. Every method's barrier is along the path that is lowest by ωB97M-V, which needn't be its own lowest. Rates are Eyring's, with no tunnelling or recrossing. The continuum is that of pure water at 25 °C at every temperature, which is a rough stand-in for a hot or concentrated bath, and its own entropy is counted in the energy. Bringing molecules together costs a gas's entropy here, so a barrier from the separate reactants probably grows too fast with temperature, by roughly 15 kJ/mol in 100 K, and these rates give no reliable activation energy."}, "known_errors": "These calculations missed their check against measurements, in every method. On 31 measured rates of molecules in water, ωB97M-V's barriers are 13 kJ/mol (17%) off on average, which is over a hundredfold in rate. It orders 49 of 53 clearly different pairs of molecules' rates rightly, but its differences are about as far off as the measured ones are large. Against 19 etch rates of Si, Ge and their compounds, each taken as one site's barrier, it's 27 kJ/mol (30%) off, and orders only 16 of 21 clear pairs rightly, so it doesn't predict selectivities. Its 22 activation energies are 30 kJ/mol (51%) too low on average. No molecule tested an oxidation, fluoride's attack on Si, or any bond of Si or Ge but Si–O, and nothing tested HfO₂, ZrO₂, a low-k film or any III–V compound but AlN. For Si–Si and Si–H bonds, ωB97M-V's barriers are 4 kJ/mol (5%) off on average against five etch rates of silicon, in baths with no oxidant. In our oxidations by peroxides, ωB97M-V is on average 14 kJ/mol (about 12% of the barrier) above CCSD(T) at 100 highest saddles whose O–O is over 1.7 Å, by up to 49, but on average level with it at 292 shorter ones. So a barrier with a long O–O is probably too high, and its choice between two mechanisms with unlike O–O lengths is unreliable. The products' complex is the lowest oxidised form that was found, which may lie further steps beyond the last saddle. In our own tests, three new searches in place of the one, with an earlier and less thorough way of following them up, moved 102 barriers by 4 kJ/mol (6%) on average, 13 of them by over 10, and by at most 26. Converging and vibrating the structures again in a triple-zeta basis on every atom moved 21 smaller cases' barriers by 1.2 kJ/mol (1.4%) on average, and by at most 4. The forces leave out the grid's response. Adding it, on a finer grid, moved 34 structures' free energies by 0.3 kJ/mol on average (0.4% of a typical barrier), and by at most 3.", "separate_reactants": {"about": "The zero of every level is the cluster alone at 1 mol/L, and the etchant together with its waters at 1 mol/L, each in the continuum. The etchant's waters are arranged as in a further search, for forms with fewer hydrogen bonds, whose softer vibrations lower the free energy. ", "cluster": {"centre": "Si2", "centre's_charge": 0.83, "centre's_neighbours": [{"atoms": "Si2–H6", "group": "H, which leaves", "length_ang": 1.489, "bond_order": 0.89, "charge": -0.17}, {"atoms": "Si2–O1", "group": "OH", "length_ang": 1.669, "bond_order": 0.74, "charge": -0.91, "hydrogen_bonds_accepted": 0, "angle_from_the_leaving_atom": 110}, {"atoms": "Si2–Si3", "group": "SiH₃", "length_ang": 2.346, "bond_order": 0.97, "charge": 0.37, "angle_from_the_leaving_atom": 111}, {"atoms": "Si2–P4", "group": "PH₂", "length_ang": 2.266, "bond_order": 0.98, "charge": -0.17, "angle_from_the_leaving_atom": 106}], "highest_filled_eV": -9.307, "lowest_empty_eV": 0.944}, "etchant_with_its_waters": {"molecules": "HO₂⁻ + 3 H₂O", "highest_filled_eV": -8.871, "imaginary_modes_counted_as_real_per_cm": ["54i"]}}, "mechanism": "oxidation in several steps", "lowest_path_found": [{"point": "the reactants' complex", "molecules": "Si₂H₆PO⁻ + H₂O₂ + 3 H₂O", "free_energy_at_25_C_kJ_per_mol": {"ωB97M-V": 5.4, "PBE0-D3(BJ)": 0.0, "r²SCAN-D4": -3.5, "LC-ωPBE-D3(BJ)": 9.3, "CCSD(T)": 3.5, "ωB97M-V in C-PCM": -2.7}, "energy_without_thermal_terms_by_ωB97M-V_kJ_per_mol": -67.7, "centre": "Si2", "centre's_charge": 0.87, "centre's_neighbours": [{"atoms": "Si2–H5", "group": "H, which leaves", "length_ang": 1.499, "bond_order": 0.87, "charge": -0.19}, {"atoms": "Si2–O1", "group": "O", "length_ang": 1.614, "bond_order": 0.9, "charge": -1.02, "hydrogen_bonds_accepted": 3, "angle_from_the_leaving_atom": 113}, {"atoms": "Si2–Si3", "group": "SiH₃", "length_ang": 2.355, "bond_order": 0.93, "charge": 0.3, "angle_from_the_leaving_atom": 108}, {"atoms": "Si2–P4", "group": "PH₂", "length_ang": 2.29, "bond_order": 0.9, "charge": -0.21, "angle_from_the_leaving_atom": 104}]}, {"point": "saddle 1", "what": "Between the two ends of its descents, Si2–O7 forms.", "unstable_mode_per_cm": "82i", "that_mode_mostly_changes": ["Si2–O7"], "free_energy_at_25_C_kJ_per_mol": {"ωB97M-V": 28.0, "PBE0-D3(BJ)": 33.1, "r²SCAN-D4": 25.3, "LC-ωPBE-D3(BJ)": 35.8, "CCSD(T)": 31.9, "ωB97M-V in C-PCM": 22.9}, "energy_without_thermal_terms_by_ωB97M-V_kJ_per_mol": -49.3, "centre": "Si2", "centre's_charge": 0.85, "centre's_neighbours": [{"atoms": "Si2–H5", "group": "H, which leaves", "length_ang": 1.509, "bond_order": 0.84, "charge": -0.22}, {"atoms": "Si2–O1", "group": "OH", "length_ang": 1.684, "bond_order": 0.72, "charge": -0.89, "hydrogen_bonds_accepted": 1, "angle_from_the_leaving_atom": 97}, {"atoms": "Si2–Si3", "group": "SiH₃", "length_ang": 2.342, "bond_order": 0.94, "charge": 0.34, "angle_from_the_leaving_atom": 106}, {"atoms": "Si2–P4", "group": "PH₂", "length_ang": 2.275, "bond_order": 0.92, "charge": -0.18, "angle_from_the_leaving_atom": 98}, {"atoms": "Si2–O7", "group": "O(O)", "length_ang": 2.348, "bond_order": 0.17, "charge": -0.54, "hydrogen_bonds_accepted": 2, "angle_from_the_leaving_atom": 176}]}, {"point": "intermediate 1", "what": "an adduct", "molecules": "Si₂H₈PO₃⁻ + 3 H₂O", "free_energy_at_25_C_kJ_per_mol": {"ωB97M-V": 8.3, "PBE0-D3(BJ)": 9.9, "r²SCAN-D4": 1.8, "LC-ωPBE-D3(BJ)": 20.5, "CCSD(T)": 9.3, "ωB97M-V in C-PCM": -3.4}, "energy_without_thermal_terms_by_ωB97M-V_kJ_per_mol": -70.8, "centre": "Si2", "centre's_charge": 0.99, "centre's_neighbours": [{"atoms": "Si2–H5", "group": "H, which leaves", "length_ang": 1.494, "bond_order": 0.85, "charge": -0.21}, {"atoms": "Si2–O1", "group": "OH", "length_ang": 1.708, "bond_order": 0.66, "charge": -0.88, "hydrogen_bonds_accepted": 1, "angle_from_the_leaving_atom": 117}, {"atoms": "Si2–Si3", "group": "SiH₃", "length_ang": 2.366, "bond_order": 0.89, "charge": 0.29, "angle_from_the_leaving_atom": 121}, {"atoms": "Si2–P4", "group": "PH₂", "length_ang": 2.466, "bond_order": 0.67, "charge": -0.38, "angle_from_the_leaving_atom": 88}, {"atoms": "Si2–O6", "group": "O(O)", "length_ang": 1.822, "bond_order": 0.47, "charge": -0.55, "hydrogen_bonds_accepted": 1, "angle_from_the_leaving_atom": 92}]}, {"point": "saddle 2", "what": "Between the two ends of its descents, H5–O7 forms, Si2–H5 breaks, O6–O7 breaks and H11 moves from O1 to O6.", "unstable_mode_per_cm": "650i", "that_mode_mostly_changes": ["H5–O7", "O6–O7"], "free_energy_at_25_C_kJ_per_mol": {"PBE0-D3(BJ)": 46.8, "r²SCAN-D4": 15.9, "LC-ωPBE-D3(BJ)": 86.8, "CCSD(T)": 49.6, "ωB97M-V in C-PCM": 53.3}, "energy_without_thermal_terms_by_ωB97M-V_kJ_per_mol": -7.0, "centre": "Si2", "centre's_charge": 1.02, "centre's_neighbours": [{"atoms": "Si2–H5", "group": "H, which leaves", "length_ang": 1.621, "bond_order": 0.53, "charge": -0.18}, {"atoms": "Si2–O1", "group": "OH", "length_ang": 1.727, "bond_order": 0.58, "charge": -0.91, "hydrogen_bonds_accepted": 1, "angle_from_the_leaving_atom": 159}, {"atoms": "Si2–Si3", "group": "SiH₃", "length_ang": 2.351, "bond_order": 0.89, "charge": 0.29, "angle_from_the_leaving_atom": 93}, {"atoms": "Si2–P4", "group": "PH₂", "length_ang": 2.287, "bond_order": 0.87, "charge": -0.21, "angle_from_the_leaving_atom": 91}, {"atoms": "Si2–O7", "group": "O(O)", "length_ang": 1.714, "bond_order": 0.64, "charge": -0.58, "hydrogen_bonds_accepted": 0, "angle_from_the_leaving_atom": 62}], "other_changing_bonds": [{"atoms": "H5–O7", "length_ang": 1.732, "bond_order": 0.21}, {"atoms": "O6–O7", "length_ang": 1.702, "bond_order": 0.71}]}, {"point": "the products' complex", "molecules": "Si₂H₆PO₂⁻ + 4 H₂O", "free_energy_at_25_C_kJ_per_mol": {"ωB97M-V": -441.8, "PBE0-D3(BJ)": -439.5, "r²SCAN-D4": -444.1, "LC-ωPBE-D3(BJ)": -440.8, "CCSD(T)": -453.7, "ωB97M-V in C-PCM": -445.6}, "energy_without_thermal_terms_by_ωB97M-V_kJ_per_mol": -511.3, "centre": "Si2", "centre's_charge": 1.21, "centre's_neighbours": [{"atoms": "Si2–H5", "group": "H(O), which leaves", "length_ang": 2.277, "bond_order": 0, "charge": 0.38}, {"atoms": "Si2–O1", "group": "O", "length_ang": 1.606, "bond_order": 0.91, "charge": -1.03, "hydrogen_bonds_accepted": 3}, {"atoms": "Si2–Si3", "group": "SiH₃", "length_ang": 2.354, "bond_order": 0.9, "charge": 0.29}, {"atoms": "Si2–P4", "group": "PH₂", "length_ang": 2.288, "bond_order": 0.84, "charge": -0.25}, {"atoms": "Si2–O7", "group": "OH", "length_ang": 1.666, "bond_order": 0.73, "charge": -0.94, "hydrogen_bonds_accepted": 0}]}], "barrier": {"at_25_C_kJ_per_mol": {"PBE0-D3(BJ)": 46.8, "r²SCAN-D4": 28.8, "LC-ωPBE-D3(BJ)": 86.8, "CCSD(T)": 49.6, "ωB97M-V in C-PCM": 56.7}, "range_over_the_methods_kJ_per_mol": 58.0, "that_range_as_percent_of_ωB97M-V's_barrier": 90, "by_ωB97M-V_it_runs": "from the separate reactants to saddle 2", "its_parts_by_ωB97M-V_kJ_per_mol": {"energy_in_a_vacuum": -87.7, "the_continuum": 80.7, "zero_point_energy": 9.6, "thermal_enthalpy": -4.7, "minus_T_times_entropy": 66.3}, "the_same_rise_by_the_structures'_B3LYP-D4_kJ_per_mol": 56.2}, "rates": [{"celsius": 25, "log10_of_the_rate_per_second_with_1_mol_per_L_of_etchant": {"ωB97M-V": 1.5, "PBE0-D3(BJ)": 4.6, "r²SCAN-D4": 7.7, "LC-ωPBE-D3(BJ)": -2.4, "CCSD(T)": 4.1, "ωB97M-V in C-PCM": 2.9}, "log10_of_the_dilute_rate_constant_from_the_separate_reactants_by_ωB97M-V_L_per_mol_s": 1.5}, {"celsius": 80, "barrier_by_ωB97M-V_kJ_per_mol": 76.1, "log10_of_the_rate_per_second_with_1_mol_per_L_of_etchant": {"ωB97M-V": 1.6, "PBE0-D3(BJ)": 4.2, "r²SCAN-D4": 7.4, "LC-ωPBE-D3(BJ)": -1.7, "CCSD(T)": 3.8, "ωB97M-V in C-PCM": 3.2}}], "net_reaction": {"about": "That bond's reaction with the neutral reagent, between separate molecules in the continuum with no explicit water, each at 1 mol/L but for water, which is pure. The path's own products may differ from these, as by taking up water. Against eight measured equilibria, ωB97M-V's net reactions are 28 kJ/mol (109%) too favourable for the four in which HF replaces a borate's OH, and 6 (47%) off on average for the rest.", "smiles": "OO + O[SiH]([SiH3])P >> O + O[Si](O)([SiH3])P", "free_energy_at_25_C_kJ_per_mol": {"ωB97M-V": -436.7, "PBE0-D3(BJ)": -429.6, "r²SCAN-D4": -433.1, "LC-ωPBE-D3(BJ)": -437.1, "CCSD(T)": -447.9, "ωB97M-V in C-PCM": -434.2}, "energy_without_thermal_terms_by_ωB97M-V_kJ_per_mol": -454.2}, "starts_in_the_search": 8521, "series": ["Si(SiH₃)(OH)R–H, in which what changes is the group R on the centre", "Si(SiH₃)(PH₂)(OH)–H with each etchant"], "structures_ang": {"the separate cluster": ["O -1.506 -0.118 1.108", "Si 0.086 -0.222 0.619", "Si 0.532 1.762 -0.550", "P 0.553 -2.002 -0.704", "H -1.890 -0.876 1.577", "H 0.977 -0.358 1.804", "H 1.969 1.801 -0.930", "H 0.224 2.951 0.287", "H -0.291 1.823 -1.787", "H -0.563 -1.811 -1.563", "H -0.093 -2.950 0.138"], "the reactants' complex": ["O -0.180 0.004 -0.464", "Si 0.348 -1.244 -1.341", "Si 2.692 -1.224 -1.565", "P -0.297 -3.225 -0.391", "H -0.255 -1.292 -2.712", "O -0.354 -0.168 2.133", "O -0.138 1.190 2.581", "O 1.386 2.055 0.270", "O -2.465 2.302 1.842", "O -2.479 1.226 -0.643", "H -0.257 -0.107 1.123", "H 3.340 -1.325 -0.227", "H 3.208 0.016 -2.213", "H 3.167 -2.380 -2.378", "H 0.413 -4.048 -1.311", "H 0.723 -3.253 0.600", "H -1.016 1.625 2.384", "H 1.070 2.012 1.193", "H 0.859 1.318 -0.138", "H -2.536 1.935 0.919", "H -3.231 1.945 2.316", "H -2.405 1.894 -1.341", "H -1.591 0.744 -0.637"], "saddle 1": ["O 1.263 1.482 -0.958", "Si -0.353 1.485 -0.485", "Si -1.844 0.359 -1.896", "P -0.837 1.416 1.736", "H -0.604 2.959 -0.696", "O 1.186 -1.225 -0.995", "O 0.170 -0.762 -0.052", "O 3.043 1.460 1.316", "O -1.421 -2.831 0.453", "O 1.756 -0.917 2.085", "H 1.577 0.568 -1.129", "H -2.597 1.253 -2.826", "H -2.857 -0.387 -1.101", "H -1.126 -0.631 -2.751", "H -1.472 0.149 1.786", "H -2.042 2.158 1.589", "H 2.668 0.618 1.659", "H 2.495 1.634 0.525", "H -0.836 -2.044 0.249", "H -2.258 -2.634 0.008", "H 1.129 -0.889 1.303", "H 2.296 -1.709 1.946", "H 0.663 -1.511 -1.766"], "intermediate 1": ["O -1.462 0.243 -0.223", "Si -0.933 -0.847 0.981", "Si 0.368 -2.754 0.460", "P -2.940 -2.268 0.804", "H -1.329 -0.555 2.391", "O 0.637 0.061 1.158", "O 0.517 1.380 1.782", "O -0.447 2.765 -0.368", "O 1.688 2.638 -2.145", "O 2.375 0.331 -0.891", "H -2.345 0.039 -0.564", "H 1.832 -2.581 0.237", "H -0.178 -3.421 -0.758", "H 0.225 -3.737 1.574", "H -3.903 -1.230 0.967", "H -3.101 -2.349 -0.609", "H 0.241 1.964 1.025", "H 0.273 2.781 -1.040", "H -0.902 1.900 -0.496", "H 2.343 3.325 -1.954", "H 2.034 1.819 -1.704", "H 1.748 0.223 -0.125", "H 3.261 0.275 -0.504"], "saddle 2": ["O 0.740 0.711 0.667", "Si -0.801 -0.039 0.885", "Si -1.592 1.093 2.787", "P -1.774 0.676 -1.057", "H -1.904 -1.219 1.022", "O 1.469 -1.795 1.013", "O -0.226 -1.648 1.027", "O 1.754 1.627 -1.670", "O 1.766 -2.705 -1.586", "O 0.775 -0.530 -3.077", "H 1.433 0.051 0.883", "H -1.216 2.538 2.825", "H -3.081 1.033 2.873", "H -1.069 0.488 4.050", "H -1.488 2.063 -0.950", "H -3.101 0.763 -0.561", "H -0.168 -0.468 -2.842", "H 1.351 1.362 -0.801", "H 1.303 2.449 -1.916", "H 1.678 -2.431 -0.644", "H 1.570 -2.340 1.812", "H 1.416 -1.945 -2.102", "H 1.165 0.267 -2.640"], "the products' complex": ["O 0.261 0.482 -0.518", "Si -0.283 -0.791 0.295", "Si -0.962 -2.545 -1.120", "P -2.001 -0.101 1.641", "H 1.277 -0.862 1.953", "O 1.842 2.127 0.800", "O 0.842 -1.481 1.312", "O -1.402 2.461 -1.205", "O 2.035 0.409 2.907", "O 0.988 0.191 -3.055", "H 1.331 2.932 0.970", "H -1.533 -3.688 -0.352", "H -2.021 -2.074 -2.057", "H 0.153 -3.086 -1.951", "H -2.938 0.097 0.590", "H -2.473 -1.399 1.978", "H 0.739 0.280 -2.089", "H -0.793 1.708 -0.959", "H -1.342 2.518 -2.170", "H 1.438 0.696 3.614", "H 1.224 1.531 0.271", "H 1.989 1.128 2.224", "H 1.628 -0.535 -3.078"]}, "run_times": ["search by a learned potential (OrbMol-v2) plus a model of solvation, 4 runs (11 to 23 atoms): 25 to 1,741 s each on 16 vCPUs (AMD EPYC).", "convergence of saddles, with the descents to their ends, by B3LYP-D4 in C-PCM water, in PySCF, 2 runs (23 atoms): 521 to 681 s each on 8 vCPUs (AMD EPYC, Intel Xeon).", "relaxation of the lowest candidates by B3LYP-D4 in C-PCM water, in PySCF, 3 runs (23 atoms): 274 to 301 s each on 8 vCPUs (AMD EPYC, Intel Xeon).", "vibrations by B3LYP-D4 in C-PCM water, in PySCF, 5 runs (23 atoms): 430 to 533 s each on 16 vCPUs (AMD EPYC).", "relaxation of the lowest candidates by B3LYP-D4 in C-PCM water, in PySCF, 5 runs (3 to 12 atoms): 17 to 145 s each on 4 vCPUs (AMD EPYC).", "vibrations by B3LYP-D4 in C-PCM water, in PySCF, 5 runs (3 to 12 atoms): 7 to 288 s each on 4 vCPUs (AMD EPYC).", "search by a learned potential (OrbMol-v2) plus a model of solvation, 2 runs (3 to 4 atoms): 10 to 60 s each on 4 vCPUs (AMD EPYC).", "def2-TZVPD single points in PySCF, in four functionals in SMD water, and in ωB97M-V also in C-PCM and a vacuum, 10 runs (3 to 23 atoms): 18 to 1,224 s each on 4 vCPUs (AMD EPYC, Intel Xeon)."]}